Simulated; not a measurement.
{"formula": "SrCaCuZn", "space_group": "R3m", "property": "orbital make-up of the electronic states", "method": {"name": "r²SCAN+rVV10, with Löwdin's projections of the states", "program": "our DFT code", "known_error": "In our tests on 61 crystals, our DFT code and VASP agreed within 0.05 eV on a centre and 1 point on a share nine times in ten, but another choice of orbitals often changes a share by 10 to 60% of itself, and typically moves a centre by 0.1 eV, or by 0.3 for an early metal's d and 0.7 for a metal's p."}, "notes": ["Our DFT code projects the states on free atoms' orbitals, made orthogonal by Löwdin's method, and our own script averages over energy, so counts and shares are approximate.", "A shell's centre is the mean energy of the middle 80% of its filled states, over all its element's atoms, and its marks are the means around their 10% and 90% points. Its count includes its share of the bonds, so a formally empty shell has one too.", "In our tests against measurement (in arXiv:1505.05245 and arXiv:2007.11150), r²SCAN put the d states of Zn and Cd 1.6 to 3.2 eV too high.", "Energies are from the Fermi level, and states are counted down to −12 eV, or −17 for Zn 3d. A shell may have gaps between its marks, so its centre is a mean and needn't be a level. Weight in a distant band can pull a mark far out, and the centre too.", "Densities of states are of both spins, and are converged to about 5%, except beside narrow peaks and in dips. Those at the Fermi level are averaged over about 0.1 eV, so beside a steep edge they take in its tail.", "The empty d shells of Sr and Ca are projected on for the shares, and not for the counts.", "The d shells of Sr and Ca are wide enough to take in part of the neighbours' states, so their weight at the Fermi level can be too high."], "caution": "Some of these results are doubtful; see the notes after them.", "structure": {"cell": {"a": 4.278, "c": 22.488}, "sites": [["Sr", "3a", 0, 0, 0], ["Ca", "3a", 0, 0, 0.176], ["Cu", "3a", 0, 0, 0.4274], ["Zn", "3a", 0, 0, 0.7609]], "relaxed_in": "r²SCAN+rVV10", "starting_structure": "a calculated one from the Alexandria database"}, "values": {"filled_shells": {"Cu 3d": {"electrons_per_atom": 9.9, "centre_eV": -3.13, "lower_mark_eV": -3.5, "upper_mark_eV": -2.8}, "Zn 3d": {"electrons_per_atom": 10.0, "centre_eV": -7.46, "lower_mark_eV": -7.6, "upper_mark_eV": -7.4}}, "states_at_the_fermi_level_per_eV_per_atom": 0.63, "mean_states_per_eV_per_atom_in_ranges_from_the_fermi_level": {"−1.5 to 0 eV": 0.5, "−0.3 to 0 eV": 0.64, "0 to 0.3 eV": 0.71, "0 to 1.5 eV": 0.87}, "shares_at_the_fermi_level_percent": {"Sr 4d": 31, "Ca 3d": 21, "Cu 3d": 2, "the rest": 45}, "states_at_the_fermi_level_per_eV_per_atom_of_its_element": {"Sr 4d": 0.78, "Ca 3d": 0.54, "Cu 3d": 0.06, "Zn 3d": 0.006}}, "ground_state": {"method": "r²SCAN+rVV10", "program": "our DFT code", "energy_above_hull_meV_per_atom": 22, "magnetic_order": "none"}, "notes_on_the_results": {"notes": ["Within 1.5 eV of the Fermi level the density of states, per eV and atom and averaged over about 0.1 eV, is highest (1.22) at +1.40 eV. Within 1.5 eV of the Fermi level it is lowest (0.30) at the lower end of that range.", "The rest of the states lies in shells that aren't named, such as most elements' outer s, or in no orbital, as between the atoms. At the Fermi level it is so large that the named shells are a poor description. Most metals' empty p shells aren't projected on, so their neighbours' counts and shares take in part of that weight."]}, "run_times": {"this_property": ["Our DFT code, r²SCAN+rVV10 single point with density of states, 2 runs (4 atoms, 10×10×10 k-mesh, 18×18×18 k-mesh for the density of states): 26 to 27 s each on 16 vCPUs (AMD EPYC).", "Of these, the runs added for the analysis of the shells (methods run: r²SCAN+rVV10) used 6.9 vCPU-minutes.", "Of these, the runs added for the analysis of the Fermi level (methods run: r²SCAN+rVV10) used 7.2 vCPU-minutes.", "A calculation may also rest on runs that weren't added for it."]}}